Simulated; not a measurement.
{"formula": "NaLiBa2Cl6", "space_group": "P2_1/c", "property": "refractive index and optical absorption", "method": {"name": "r²SCAN+rVV10 by independent particles, moved to HSE06's gap, without excitons, local fields, phonons or spin–orbit coupling", "program": "dft", "known_error": "In our tests on 54 crystals with direct gaps over 1.2 eV, it missed the refractive index measured below the gap by 3% on average, while Abbe numbers were about a quarter too high, and absorption near the edge was often only half the measured."}, "notes": ["The onsets rest on HSE06's gap, which is too narrow in such halides, and leave out excitons, which lower a real edge and so take back part of that error. In our tests on five, that gap lay from 1.5 eV under the measured edge of absorption to 0.3 above it.", "The remaining notes are on the crystal's structure and ground state.", "The gap of a halide in r²SCAN+rVV10 is typically 25 to 35% too narrow, by our tests."], "values": {"refractive_index_at_long_wavelengths": 1.73, "electronic_permittivity": 2.99, "refractive_index_at_589_nm": 1.75, "refractive_index_at_589_nm_by_polarisation": {"at 3° from a": 1.75, "nearly perpendicular to the ab plane": 1.75, "along b": 1.76}, "birefringence_at_long_wavelengths": 0.011, "birefringence_at_589_nm": 0.012, "abbe_number": 46, "onset_of_direct_absorption_at_1_per_μm_eV": 7.13, "onset_above_band_gap_eV": 0.08, "onset_of_direct_absorption_at_10_per_μm_eV": 7.35, "direct_absorption_at_589_nm_per_μm": 0, "efficiency_of_an_ideal_solar_cell_0.5_μm_thick_by_direct_absorption_percent": 0.0}, "structure": {"cell": {"a": 6.729, "b": 7.693, "c": 11.922, "beta": 124.36}, "sites": [["Na", "2a", 0, 0, 0], ["Li", "2d", 0.5, 0, 0.5], ["Ba", "4e", 0.2839, 0.0982, 0.75], ["Cl", "4e", 0.1665, 0.0187, 0.2607], ["Cl", "4e", 0.2304, 0.6818, 0.0481], ["Cl", "4e", 0.3805, 0.1926, 0.0507]], "relaxed_in": "r²SCAN+rVV10", "starting_structure": "a calculated one from the Alexandria database"}, "ground_state": {"method": "r²SCAN+rVV10", "program": "dft", "energy_above_hull_meV_per_atom": 20, "magnetic_order": "none"}, "notes_on_the_results": {"notes": ["Every transition is moved up by 0.66 eV, which makes the least direct gap 7.06 eV, as in HSE06. That is also its band gap.", "The transition across r²SCAN+rVV10's least direct gap, at Γ, is allowed: its Kane energy 2|p|²/m is 3.03 eV, as a mean over polarisations. Another strong transition lies only 0.11 eV higher, and isn't counted.", "Some polarisation reaches 1 per μm at 7.07 eV, and at 7.19 eV all of them do, a spread of 0.12 eV. The first polarisation lies at 14° from a and the last along b, 90° apart.", "Up to 14 eV, the mean ε₂, smoothed by 0.1 eV, has peaks of 6.2 at 8.4 eV and 3.8 at 11.6 eV."]}, "run_times": {"this_property": ["HSE06 single point with band energies (20 atoms, 12 k-points, bands at 7 k-points): 30 s on 16 vCPUs (Intel Xeon).", "r²SCAN+rVV10 single point with independent-particle optics (20 atoms, 36 k-points, 18-point k-mesh for the optics, 194 bands, k·p interpolation between the k-points): 45 s on 16 vCPUs (Intel Xeon).", "r²SCAN+rVV10 single point with independent-particle optics (20 atoms, 36 k-points, 1 k-point for the optics, 79 empty bands): 23 s on 16 vCPUs (Intel Xeon).", "Together these used 26 vCPU-minutes."]}}